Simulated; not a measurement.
{"formula": "La8Co2Ir", "space_group": "C2/m", "property": "orbital make-up of the electronic states", "method": {"name": "r²SCAN, with Löwdin's projections of the states", "program": "our DFT code", "known_error": "In our tests on 61 crystals, our DFT code and VASP agreed within 0.05 eV on a centre and 1 point on a share nine times in ten, but another choice of orbitals often changes a share by 10 to 60% of itself, and typically moves a centre by 0.1 eV, or by 0.3 for an early metal's d and 0.7 for a metal's p."}, "notes": ["Our DFT code projects the states on free atoms' orbitals, made orthogonal by Löwdin's method, and our own script averages over energy, so counts and shares are approximate.", "A shell's centre is the mean energy of the middle 80% of its filled states, over all its element's atoms, and its marks are the means around their 10% and 90% points. Its count includes its share of the bonds, so a formally empty shell has one too.", "Energies are from the Fermi level, and states are counted down to −12 eV, or −17 for La 5d. A shell may have gaps between its marks, so its centre is a mean and needn't be a level. Weight in a distant band can pull a mark far out, and the centre too.", "Densities of states are of both spins, and are converged to about 5%, except beside narrow peaks and in dips. Those at the Fermi level are averaged over about 0.1 eV, so beside a steep edge they take in its tail.", "The rest of the states lies in shells that aren't named, such as most elements' outer s, or in no orbital, as between the atoms. Most metals' empty p shells aren't projected on, so their neighbours' counts and shares take in part of that weight.", "The d shell of La is wide enough to take in part of the neighbours' states, so its weight in the filled states and at the Fermi level can be too high.", "The f shell of La is empty in the free atom, so its count is mixed in from other states, and its weight in the filled states and at the Fermi level depends much on the projection.", "These states are calculated without spin–orbit coupling, which would split Ir 5d.", "The remaining notes are on the crystal's structure and ground state.", "r²SCAN puts the magnetic metals Cr, Fe and Co too low in energy beside many of their compounds, so one that has been made can seem unstable, most of all where that element is among its competing phases."], "caution": "The crystal's structure or ground state is in some doubt; see the notes after the results.", "values": {"filled_shells": {"La 5d": {"electrons_per_atom": 2.2, "centre_eV": -1.46, "lower_mark_eV": -3.1, "upper_mark_eV": -0.3}, "La 4f": {"electrons_per_atom": 0.2, "centre_eV": -1.43, "lower_mark_eV": -3.0, "upper_mark_eV": -0.2}, "Co 3d": {"electrons_per_atom": 7.9, "centre_eV": -1.5, "lower_mark_eV": -2.0, "upper_mark_eV": -0.8}, "Ir 5d": {"electrons_per_atom": 7.9, "centre_eV": -3.01, "lower_mark_eV": -3.6, "upper_mark_eV": -2.4}}, "states_at_the_fermi_level_per_eV_per_atom": 0.94, "mean_states_per_eV_per_atom_in_ranges_from_the_fermi_level": {"−1.5 to 0 eV": 1.25, "−0.3 to 0 eV": 0.93, "0 to 0.3 eV": 1.07, "0 to 1.5 eV": 1.36}, "shares_at_the_fermi_level_percent": {"La 5d": 67, "Co 3d": 10, "La 4f": 7, "Ir 5d": 1, "the rest": 15}, "states_at_the_fermi_level_per_eV_per_atom_of_its_element": {"La 5d": 0.87, "La 4f": 0.086, "Co 3d": 0.51, "Ir 5d": 0.11}}, "structure": {"cell": {"a": 19.387, "b": 3.936, "c": 9.101, "beta": 93.13}, "sites": [["La", "4i", 0.1052, 0, 0.552], ["La", "4i", 0.1523, 0, 0.9549], ["La", "4i", 0.2725, 0, 0.6675], ["La", "4i", 0.488, 0, 0.7861], ["Co", "4i", 0.3368, 0, 0.2806], ["Ir", "2a", 0, 0, 0]], "relaxed_in": "r²SCAN", "starting_structure": "a calculated one from the Alexandria database"}, "ground_state": {"method": "r²SCAN", "program": "our DFT code", "energy_above_hull_meV_per_atom": 82, "magnetic_order": "antiferromagnetic", "kind_of_order_is_decided_in_this_method": false}, "notes_on_the_results": {"notes": ["Within 1.5 eV of the Fermi level the density of states, per eV and atom and averaged over about 0.1 eV, is highest (2.54) at −1.45 eV. It stays above half of that from −1.93 to −1.23 eV, which reaches beyond those 1.5 eV. Within 1.5 eV of the Fermi level it is lowest (0.92) at −0.20 eV.", "The remaining notes are on the crystal's structure and ground state.", "The magnetic order is undecided, since the lowest states are too close to rank with confidence. DFT often gives a metal weak moments that the real one lacks, so this one's may not be real."]}, "run_times": {"this_property": ["Our DFT code, r²SCAN single point with density of states, 2 runs (22 atoms, 108 k-points, 544-point k-mesh for the density of states, spin-polarised): 7.6 to 10 min each on 16 vCPUs (AMD EPYC)."]}}